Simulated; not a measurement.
{"formula": "Mg2Ge", "space_group": "Fm-3m", "property": "point defect", "of": {"defect": "interstitial Mg"}, "method": {"name": "r²SCAN supercell at one k-point, searched from several starting structures in PBEsol, corrected for its size, and set against HSE06's band edges", "program": "VASP 6.6.1, with our DFT code for the band edges and the permittivity, and pydefect 0.10.1 for the correction", "known_error": "This sort of defect wasn't checked systematically, but donors' levels deeper than 0.1 eV were 0.4 eV from measured ones on average, and anion vacancies' 0.6 eV; formation energies were 0.5 eV off for Schottky and Frenkel pairs, nearly all in halides, and a like calculation of neutral oxygen vacancies was 0.8 eV off."}, "notes": ["Charges from +2 to 0 were calculated, in a supercell of 48 atoms whose images lie 11.0 Å apart. There, at one mean-value k-point, away from Γ, VASP relaxed four defect structures with PBEsol, and then, with r²SCAN, the best at each charge that the defect held. A relaxation stops, often at its first step in the second functional, once it is predicted to gain under 4 meV more in the first or 8 meV in the second, and that gain is counted. One that runs out of steps may have up to 50 meV left. The size correction (after Kumagai and Oba) uses a static permittivity of 19.6.", "Aligned by the mean electrostatic potential, HSE06's valence-band top lies 0.14 eV below r²SCAN's, and its conduction-band bottom 0.05 eV below r²SCAN's, whose gap is 0.42 eV with the supercell's settings. Unless it is said below, a deep level stays put while those edges move, so its depth changes by that edge's shift.", "Only the nearest neighbours are listed, so longer bonds may be left out."], "caution": "Some of these results are doubtful; see the notes after them.", "values": {"host_band_gap_eV": 0.51, "stable_charges": [2, 1, 0], "further_charges_may_be_stable": true, "transition_levels": [{"charges": "+2/+1", "above_valence_band_eV": 0.47, "below_conduction_band_eV": 0.04, "kind": "shallow donor"}, {"charges": "+1/0", "above_valence_band_eV": 0.5, "below_conduction_band_eV": 0.01, "kind": "shallow donor"}], "formation_energy_with_fermi_level_at_valence_band_top_eV": {"+2": 0.64, "+1": 1.11, "0": 1.61}, "formation_energy_with_fermi_level_in_mid_gap_eV": 1.15, "growth_for_these_energies": {"favours_the_defect": "most", "chemical_potentials_from_elements_at_0_K_eV": {"Mg": 0.0}, "in_equilibrium_with": ["elemental Mg"]}, "opposite_growth": {"chemical_potentials_from_elements_at_0_K_eV": {"Mg": -0.53}, "in_equilibrium_with": ["elemental Ge"], "adds_to_formation_energy_eV": 0.53}}, "structure": {"cell": {"a": 6.367}, "sites": [["Mg", "8c", 0.25, 0.25, 0.25], ["Ge", "4a", 0, 0, 0]], "relaxed_in": "r²SCAN", "starting_structure": "a measured one from the Crystallography Open Database"}, "ground_state": {"method": "r²SCAN", "program": "our DFT code", "energy_above_hull_meV_per_atom": 0, "magnetic_order": "none"}, "notes_on_the_results": {"notes": ["The level (+2/+1) is shallow: no deeper state of its electron was found by a search that began in PBEsol, and a hydrogen-like model with a calculated band mass of 0.26 free-electron masses binds it by roughly 0.037 eV. The level (+1/0) is shallow: no deeper state of its electron was found by a search that began in PBEsol, and a hydrogen-like model with a calculated band mass of 0.26 free-electron masses binds it by under 0.01 eV.", "At a charge of +2, it has 8 Mg at 2.90 Å and 6 Ge at 3.08 to 3.13 Å.", "No run was made at a negative charge, since the search stops where PBEsol shows no level of the defect's own for more electrons, so such a state isn't ruled out.", "The remaining notes are on the crystal's structure and ground state.", "In r²SCAN, a gap as narrow as this crystal's is often half the real one, or less."]}, "run_times": {"this_property": ["Our DFT code, r²SCAN single point (3 atoms, 5×5×5 k-mesh): 3 s on 4 vCPUs (Intel Xeon).", "Our DFT code, HSE06 single point with band energies (3 atoms, 6×6×6 k-mesh, bands at 1 k-point): 9 s on 16 vCPUs (Intel Xeon).", "Our DFT code, r²SCAN single point with band energies (3 atoms, 7×7×7 k-mesh, bands at 4 k-points): 4 s on 4 vCPUs (Intel Xeon).", "Our DFT code, r²SCAN DFPT Γ-point phonons, permittivity and Born charges with their ground state (3 atoms, 6×6×6 k-mesh, 9×9×9 k-mesh for the density and further k-points of its own for the field's response): 27 s on 4 vCPUs (Intel Xeon).", "pydefect, finite-size charge corrections, 4 runs: 2 to 3 s each on 4 vCPUs (AMD EPYC), summing to 10 s.", "Its runs, timed or not, include those on the perfect crystal, and any on an element, but not those behind its hull of competing phases."]}}